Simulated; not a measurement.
{"formula": "Ca2AgAu4Zn3", "space_group": "P-4m2", "property": "orbital make-up of the electronic states", "method": {"name": "r²SCAN, with Löwdin's projections of the states", "program": "our DFT code", "known_error": "In our tests on 61 crystals, our DFT code and VASP agreed within 0.05 eV on a centre and 1 point on a share nine times in ten, but another choice of orbitals often changes a share by 10 to 60% of itself, and typically moves a centre by 0.1 eV, or by 0.3 for an early metal's d and 0.7 for a metal's p."}, "notes": ["Our DFT code projects the states on free atoms' orbitals, made orthogonal by Löwdin's method, and our own script averages over energy, so counts and shares are approximate.", "A shell's centre is the mean energy of the middle 80% of its filled states, over all its element's atoms, and its marks are the means around their 10% and 90% points. Its count includes its share of the bonds, so a formally empty shell has one too.", "In our tests against measurement (in arXiv:1505.05245 and arXiv:2007.11150), r²SCAN put the d states of Zn and Cd 1.6 to 3.2 eV too high.", "Energies are from the Fermi level, and states are counted down to −12 eV, or −17 for Zn 3d. A shell may have gaps between its marks, so its centre is a mean and needn't be a level. Weight in a distant band can pull a mark far out, and the centre too.", "Densities of states are of both spins, and are converged to about 5%, except beside narrow peaks and in dips. Those at the Fermi level are averaged over about 0.1 eV, so beside a steep edge they take in its tail.", "The empty d shell of Ca is projected on for the shares, and not for the counts.", "The d shell of Ca is wide enough to take in part of the neighbours' states, so its weight at the Fermi level can be too high.", "These states are calculated without spin–orbit coupling, which would split Au 5d."], "caution": "Some of these results are doubtful; see the notes after them.", "structure": {"cell": {"a": 4.174, "c": 11.625}, "sites": [["Ca", "2g", 0, 0.5, 0.2523], ["Ag", "1a", 0, 0, 0], ["Au", "1c", 0.5, 0.5, 0.5], ["Au", "1d", 0, 0, 0.5], ["Au", "2g", 0, 0.5, 0.8477], ["Zn", "1b", 0.5, 0.5, 0], ["Zn", "2g", 0, 0.5, 0.6327]], "relaxed_in": "r²SCAN", "starting_structure": "a calculated one from the Alexandria database"}, "values": {"filled_shells": {"Ag 4d": {"electrons_per_atom": 9.9, "centre_eV": -4.77, "lower_mark_eV": -5.9, "upper_mark_eV": -3.4}, "Au 5d": {"electrons_per_atom": 9.8, "centre_eV": -4.81, "lower_mark_eV": -6.4, "upper_mark_eV": -3.6}, "Zn 3d": {"electrons_per_atom": 10.0, "centre_eV": -7.54, "lower_mark_eV": -7.8, "upper_mark_eV": -6.6}}, "states_at_the_fermi_level_per_eV_per_atom": 0.34, "mean_states_per_eV_per_atom_in_ranges_from_the_fermi_level": {"−1.5 to 0 eV": 0.3, "−0.3 to 0 eV": 0.34, "0 to 0.3 eV": 0.35, "0 to 1.5 eV": 0.41}, "shares_at_the_fermi_level_percent": {"Ca 3d": 24, "Au 5d": 7, "Ag 4d": 1, "the rest": 68}, "states_at_the_fermi_level_per_eV_per_atom_of_its_element": {"Ca 3d": 0.4, "Ag 4d": 0.036, "Au 5d": 0.064, "Zn 3d": 0.006}}, "ground_state": {"method": "r²SCAN", "program": "our DFT code", "energy_above_hull_meV_per_atom": 52, "magnetic_order": "none"}, "notes_on_the_results": {"notes": ["Within 1.5 eV of the Fermi level the density of states, per eV and atom and averaged over about 0.1 eV, is highest (0.47) at the upper end of that range. Within 1.5 eV of the Fermi level it is lowest (0.14) at −1.10 eV.", "The rest of the states lies in shells that aren't named, such as most elements' outer s, or in no orbital, as between the atoms. At the Fermi level it is so large that the named shells are a poor description. Most metals' empty p shells aren't projected on, so their neighbours' counts and shares take in part of that weight."]}, "run_times": {"this_property": ["Our DFT code, r²SCAN single point with density of states, 2 runs (10 atoms, 243 k-points, 1,536-point k-mesh for the density of states): 24 to 30 s each on 16 vCPUs (AMD EPYC).", "Of these, the runs added for the analysis of the shells (methods run: r²SCAN) used 6.4 vCPU-minutes.", "Of these, the runs added for the analysis of the Fermi level (methods run: r²SCAN) used 8.0 vCPU-minutes.", "A calculation may also rest on runs that weren't added for it."]}}